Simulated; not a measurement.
{"formula": "SrAl2O4", "space_group": "P2_1", "property": "point defect", "of": {"defect": "Cl on O's site", "site": ["O", "2a", 0.3439, 0.5027, 0.3282]}, "method": {"name": "r²SCAN supercell at one k-point, searched from several starting structures in PBEsol, corrected for its size, and set against HSE06's band edges", "program": "VASP 6.6.1, with our DFT code for the band edges and the permittivity, and pydefect 0.10.1 for the correction", "known_error": "Twenty donors' levels were 0.15 eV from measured ones on average, but the seven deeper than 0.1 eV were 0.4 off and the worst 1.4; formation energies were 0.5 eV off for Schottky and Frenkel pairs, nearly all in halides, and a like calculation of neutral oxygen vacancies was 0.8 eV off."}, "notes": ["The remaining notes are on the crystal's structure and ground state.", "The gap in r²SCAN is typically 20 to 30% too narrow, by our tests."], "caution": "Some of these results are doubtful; see the notes after them.", "structure": {"cell": {"a": 5.164, "b": 8.808, "c": 8.445, "beta": 93.5}, "sites": [["Sr", "2a", 0.199, 0, 0.0303], ["Sr", "2a", 0.2516, 0.9929, 0.4898], ["Al", "2a", 0.2, 0.323, 0.32], ["Al", "2a", 0.2222, 0.3247, 0.7082], ["Al", "2a", 0.2713, 0.6547, 0.2], ["Al", "2a", 0.2883, 0.662, 0.8099], ["O", "2a", 0.0623, 0.1985, 0.8287], ["O", "2a", 0.0979, 0.8276, 0.7941], ["O", "2a", 0.1016, 0.5093, 0.7322], ["O", "2a", 0.1181, 0.275, 0.5131], ["O", "2a", 0.3439, 0.5027, 0.3282], ["O", "2a", 0.3541, 0.6064, 0.0082], ["O", "2a", 0.4083, 0.1769, 0.2687], ["O", "2a", 0.4369, 0.8218, 0.2639]], "relaxed_in": "r²SCAN", "starting_structure": "a measured one from the Crystallography Open Database"}, "values": {"host_band_gap_eV": 5.95, "stable_charges": [1, -1], "transition_levels": [{"charges": "+1/-1", "above_valence_band_eV": 5.06, "below_conduction_band_eV": 0.89}], "formation_energy_with_fermi_level_at_valence_band_top_eV": {"+1": -1.8, "0": 3.85, "-1": 8.32}, "formation_energy_with_fermi_level_in_mid_gap_eV": 1.18, "growth_for_these_energies": {"favours_the_defect": "most", "chemical_potentials_from_elements_at_0_K_eV": {"Cl": -3.92, "O": -5.54}, "in_equilibrium_with": ["solid Sr₂Al₆O₁₁ from the Materials Project", "solid SrAl₄ from the Materials Project", "solid Sr₆Al₇O₁₆Cl from the Materials Project"]}}, "ground_state": {"method": "r²SCAN", "program": "our DFT code", "energy_above_hull_meV_per_atom": 0, "magnetic_order": "none"}, "notes_on_the_results": {"notes": ["Charges from +1 to −1 were calculated, in a supercell of 56 atoms whose images lie 9.6 Å apart. There, at one mean-value k-point, away from Γ, VASP relaxed eleven defect structures with PBEsol, and then, with r²SCAN, the best at each charge that the defect held. A relaxation stops, often at its first step in the second functional, once it is predicted to gain under 4 meV more in the first or 8 meV in the second, and that gain is counted. One that runs out of steps may have up to 50 meV left. The size correction (after Kumagai and Oba) uses a static permittivity of 7.1 to 10.6 by axis. Of three sites it is on the one that is lowest at a charge of +1, by 0.09 and 0.67 eV in PBEsol. Its other charges were started only there, and on another site its levels may differ. Of the eight sites that O has, only three were calculated.", "Aligned by the mean electrostatic potential, HSE06's valence-band top lies 0.81 eV below r²SCAN's, and its conduction-band bottom 0.21 eV above r²SCAN's, whose gap is 4.92 eV with the supercell's settings. Unless it is said below, a deep level stays put while those edges move, so its depth changes by that edge's shift.", "The level (+1/−1) takes more than one electron at once (negative U), and there the charge 0 lies 0.59 eV higher.", "At a charge of +1, it has 2 Al at 2.21 to 2.38 Å and 1 Sr at 2.82 Å, where O had 2 Al at 1.75 Å and 1 Sr at 2.52 Å, and lies 0.5 Å off the site. At a charge of −1, it has 2 Al at 2.55 to 2.66 Å, 5 O at 2.77 to 3.10 Å and 3 Sr at 2.85 to 3.01 Å, where O had 2 Al at 1.75 Å, 1 Sr at 2.52 Å and 1 O at 2.91 Å (of which 1 Al is now 3.31 Å away), and lies 2.1 Å off the site.", "Cl₂ and O₂ are taken as no richer than at 1000 K and 1 bar, and all else is at 0 K. With the Fermi level less than 1.80 eV above the valence-band top its energy is below zero, so it would form until it had pushed the Fermi level back.", "At a charge of −1 it has moved so far that it is really an interstitial beside a vacancy. Only the nearest neighbours are listed, so longer bonds may be left out. HSE06 often makes so wide a gap too narrow, by a few tenths of an eV or, in the widest, by over 2 eV, so levels may lie further from one edge or both than is given, and one just inside the true gap may be missed. The edges' error also passes into the formation energies of charged states, and of those with a shallow or localised carrier."]}, "run_times": {"this_property": ["Our DFT code, r²SCAN single point (28 atoms, 24 k-points): 19 s on 4 vCPUs (AMD EPYC).", "Our DFT code, HSE06 single point with band energies (28 atoms, 16 k-points, bands at 1 k-point): 72 s on 16 vCPUs (AMD EPYC).", "Our DFT code, r²SCAN single point with band energies (28 atoms, 54 k-points, bands at 4 k-points): 8 s on 16 vCPUs (AMD EPYC).", "Our DFT code, r²SCAN DFPT Γ-point phonons, permittivity and Born charges with their ground state (28 atoms, 24 k-points, further k-points of its own for the field's response): 69 s on 16 vCPUs (AMD EPYC).", "pydefect, finite-size charge corrections, 10 runs: 2 to 3 s each on 4 vCPUs (AMD EPYC), summing to 22 s.", "Its runs, timed or not, include those on the perfect crystal, and any on an element, but not those behind its hull of competing phases."]}}